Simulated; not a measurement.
{"formula": "Hf3ZrO8", "space_group": "I-42m", "property": "piezoelectric response", "method": {"name": "r²SCAN, from the Berry phases and stresses of strained cells, the Born charges and the vibrations at Γ, at 0 K", "program": "dft", "known_error": "In our tests of r²SCAN on three crystals like wurtzite, d₃₃ was 2 to 20% from the measured one, and a soft crystal's coefficients, or those whose electrons' and atoms' parts largely cancel, can be much further off."}, "notes": ["The coefficients are the independent ones of one domain, in Voigt's notation, with x along a and y in the plane of a and b. e is for a held strain, and d for a free crystal.", "The values leave out spin–orbit coupling.", "The remaining notes are on the crystal's structure and ground state.", "The gap in r²SCAN is typically 20 to 30% too narrow, by our tests."], "caution": "Some of these results are doubtful; see the notes after them.", "structure": {"cell": {"a": 5.067, "c": 10.419}, "sites": [["Hf", "2a", 0, 0, 0], ["Hf", "4d", 0, 0.5, 0.25], ["Zr", "2b", 0, 0, 0.5], ["O", "8i", 0.2487, 0.2487, 0.0985], ["O", "8i", 0.2498, 0.2498, 0.3478]], "relaxed_in": "r²SCAN", "starting_structure": "an ordered model of a disordered alloy, made by putting other elements into a structure from the Materials Project or the Crystallography Open Database and relaxing it with the learned potential PET-OMat"}, "values": {"largest_longitudinal_e_C_per_m2": null, "largest_longitudinal_d_pC_per_N": null, "largest_shear_d_pC_per_N": null, "size_of_hydrostatic_d_pC_per_N": null, "largest_longitudinal_g_mV_m_per_N": null, "largest_thickness_coupling_k2_percent": null, "largest_shear_thickness_coupling_k2_percent": null, "largest_clamped_film_e31f_C_per_m2": null, "largest_harvesting_figure_GPa": null, "e_C_per_m2": null, "d_pC_per_N": null}, "ground_state": {"method": "r²SCAN", "program": "dft", "energy_above_hull_meV_per_atom": 43, "magnetic_order": "none"}, "notes_on_the_results": {"notes": ["The numbers that follow are only as calculated, and are too unsure to count as results. A small error in the forces would change the coefficients e by more than a quarter, mostly through the vibration at 70 cm⁻¹. That vibration's kinetic energy is 89% O and 10% Hf.", "Piezoelectric stress coefficients, with x along a and y in the plane of a and b: e₁₄ = −1.29 and e₃₆ = −0.06 C/m². Strain coefficients, for a free crystal, as calculated but too unsure to count: d₁₄ = −68.9 and d₃₆ = −0.9 pC/N.", "Elastic constants, with the atoms free and no field: C₁₁ = 497, C₁₂ = 137, C₁₃ = 69.1, C₃₃ = 310, C₄₄ = 18.8 and C₆₆ = 72.4 GPa.", "The longitudinal e is largest in size along (x, y, z) = (0.58, 0.58, 0.58), at −1.02 C/m². Of that, −0.03 comes from the electrons with the atoms held, and −0.99 from the atoms' shifts, to which the vibration at 70 cm⁻¹ (89% O and 10% Hf, by kinetic energy) gives −1.57.", "A plate's most nearly longitudinal thickness vibration has a coupling k² of up to 0.6%, with the plate's normal along (x, y, z) = (0.48, 0.48, 0.73). Along it, the static permittivity with the cell held is 68.9, and the stiffness against stretching is 226 GPa. A shear thickness vibration's k² is too unsure to count as a result, since a small error in the forces would change it by more than a quarter.", "A clamped film's transverse coefficient e₃₁,f is too unsure to count as a result, since a small error in the forces would change it by more than a quarter.", "The strain coefficients d are too unsure to count one by one, since together they would change by more than a quarter with C₁₁, C₂₂, … C₆₆ each 1 GPa stiffer and the vibrations stiffer by their likely error. Most of that change comes from the vibrations, the lowest of which is at 55 cm⁻¹. So stiffened, the largest longitudinal d would be 17.8 pC/N and the largest shear coefficient would be 45.8 pC/N. A plate's largest voltage coefficient g is less sensitive, and is 36.8 mV m/N in size, with the field along (x, y, z) = (0.43, 0.43, 0.80). The crystal isn't polar, so an equal pressure on all sides gives no polarisation.", "Those oversensitive figures came out as follows: the shear k² 7.2%, e₃₁,f 2.69 C/m², e₃₁,f²/ε 6.5 GPa, the largest longitudinal d 26.7 pC/N and the largest shear coefficient 68.9 pC/N."]}, "run_times": {"this_property": ["r²SCAN DFPT Γ-point phonons, permittivity and Born charges with their ground state (12 atoms, 75 k-points, 75-point k-mesh for the density and further k-points of its own for the field's response): 20 s on 16 vCPUs (AMD EPYC).", "r²SCAN single point with Berry-phase polarisation, 5 runs (12 atoms, 5×5×5 k-mesh): 22 to 37 s each on 4 vCPUs (AMD EPYC), summing to 2.5 min.", "Together these used 15 vCPU-minutes."]}}